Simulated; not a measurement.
{"formula": "CsIn5S8", "space_group": "C2/m", "property": "infrared spectrum", "method": {"name": "r²SCAN, from the harmonic vibrations at Γ and the Born charges", "program": "dft", "known_error": "In our tests of r²SCAN on 200 measured infrared and Raman lines of 41 crystals, half of the frequencies were within 1.6% and nine in ten within 7%, soft ones worst, but no intensity was compared with a measurement."}, "notes": ["By symmetry, the optical modes are 12Ag + 6Bg, seen in Raman spectra alone; and 7Au + 14Bu, seen in infrared spectra alone.", "Only a few kinds of bond are examined in naming a mode's motion, so it may also stretch others.", "The lines are at their harmonic, transverse frequencies. Stability away from Γ wasn't calculated. Intensities are areas, averaged over directions and for a mole of the formula as it's written. A relative one has the largest as 100, and is null where symmetry forbids the line. Brackets give the direction of the field that is absorbed. Only the main shares of the kinetic energy are given.", "The remaining notes are on the crystal's structure and ground state.", "The gap in r²SCAN is typically 20 to 30% too narrow, by our tests."], "structure": {"cell": {"a": 19.189, "b": 3.889, "c": 9.392, "beta": 102.54}, "sites": [["Cs", "2a", 0, 0, 0], ["In", "2d", 0, 0.5, 0.5], ["In", "4i", 0.151, 0, 0.4343], ["In", "4i", 0.2097, 0, 0.84], ["S", "4i", 0.0819, 0, 0.6376], ["S", "4i", 0.2642, 0, 0.3472], ["S", "4i", 0.3331, 0, 0.0174], ["S", "4i", 0.4215, 0, 0.6942]], "relaxed_in": "r²SCAN", "starting_structure": "a calculated one from the Materials Project"}, "values": {"infrared_active_lines": 21, "strongest_line_cm-1": 207, "its_intensity_km_per_mol": 1272, "total_intensity_km_per_mol": 5890, "highest_polar_longitudinal_frequency_cm-1": 349, "lines": [{"frequency_cm-1": 29, "symmetry": "Au (∥ b)", "relative_intensity": 5, "raman_active": false, "kinetic_energy": "In 74%, S 22%"}, {"frequency_cm-1": 32, "symmetry": "Bu (⊥ b)", "relative_intensity": 3, "raman_active": false, "kinetic_energy": "Cs 66%, In 24%"}, {"frequency_cm-1": 40, "symmetry": "Bg", "relative_intensity": null, "raman_active": true, "kinetic_energy": "In 86%"}, {"frequency_cm-1": 46, "symmetry": "Ag", "relative_intensity": null, "raman_active": true, "kinetic_energy": "In 80%, S 20%"}, {"frequency_cm-1": 50, "symmetry": "Au (∥ b)", "relative_intensity": 0, "raman_active": false, "kinetic_energy": "Cs 82%"}, {"frequency_cm-1": 53, "symmetry": "Bu (⊥ b)", "relative_intensity": 0, "raman_active": false, "kinetic_energy": "In 56%, Cs 31%"}, {"frequency_cm-1": 67, "symmetry": "Bu (⊥ b)", "relative_intensity": 0, "raman_active": false, "kinetic_energy": "Cs 49%, In 38%"}, {"frequency_cm-1": 73, "symmetry": "Ag", "relative_intensity": null, "raman_active": true, "kinetic_energy": "In 87%"}, {"frequency_cm-1": 74, "symmetry": "Au (∥ b)", "relative_intensity": 13, "raman_active": false, "kinetic_energy": "In 75%, S 25%"}, {"frequency_cm-1": 76, "symmetry": "Bg", "relative_intensity": null, "raman_active": true, "kinetic_energy": "In 87%"}, {"frequency_cm-1": 83, "symmetry": "Bu (⊥ b)", "relative_intensity": 0, "raman_active": false, "kinetic_energy": "In 61%, Cs 20%, S 19%"}, {"frequency_cm-1": 105, "symmetry": "Au (∥ b)", "relative_intensity": 43, "raman_active": false, "kinetic_energy": "S 76%, In 24%"}, {"frequency_cm-1": 107, "symmetry": "Bu (⊥ b)", "relative_intensity": 4, "raman_active": false, "kinetic_energy": "In 59%, S 36%"}, {"frequency_cm-1": 131, "symmetry": "Bu (⊥ b)", "relative_intensity": 55, "raman_active": false, "kinetic_energy": "S 58%, In 41%"}, {"frequency_cm-1": 133, "symmetry": "Ag", "relative_intensity": null, "raman_active": true, "kinetic_energy": "In 77%, S 23%"}, {"frequency_cm-1": 139, "symmetry": "Ag", "relative_intensity": null, "raman_active": true, "kinetic_energy": "In 64%, S 36%"}, {"frequency_cm-1": 155, "symmetry": "Bu (⊥ b)", "relative_intensity": 6, "raman_active": false, "kinetic_energy": "In 85%"}, {"frequency_cm-1": 174, "symmetry": "Bg", "relative_intensity": null, "raman_active": true, "kinetic_energy": "S 97%", "motion": "stretches In–S"}, {"frequency_cm-1": 184, "symmetry": "Ag", "relative_intensity": null, "raman_active": true, "kinetic_energy": "S 70%, In 30%"}, {"frequency_cm-1": 196, "symmetry": "Ag", "relative_intensity": null, "raman_active": true, "kinetic_energy": "S 94%"}, {"frequency_cm-1": 199, "symmetry": "Bg", "relative_intensity": null, "raman_active": true, "kinetic_energy": "S 98%", "motion": "stretches In–S"}, {"frequency_cm-1": 199, "symmetry": "Au (∥ b)", "relative_intensity": 77, "raman_active": false, "kinetic_energy": "S 77%, In 23%", "motion": "stretches In–S"}, {"frequency_cm-1": 207, "symmetry": "Bu (⊥ b)", "relative_intensity": 100, "raman_active": false, "kinetic_energy": "S 81%, In 19%", "motion": "stretches In–S"}, {"frequency_cm-1": 218, "symmetry": "Au (∥ b)", "relative_intensity": 25, "raman_active": false, "kinetic_energy": "S 81%, In 19%", "motion": "stretches In–S"}, {"frequency_cm-1": 224, "symmetry": "Bu (⊥ b)", "relative_intensity": 73, "raman_active": false, "kinetic_energy": "S 75%, In 25%", "motion": "stretches In–S"}, {"frequency_cm-1": 232, "symmetry": "Bg", "relative_intensity": null, "raman_active": true, "kinetic_energy": "S 88%", "motion": "stretches In–S"}, {"frequency_cm-1": 233, "symmetry": "Ag", "relative_intensity": null, "raman_active": true, "kinetic_energy": "S 83%, In 17%", "motion": "stretches In–S"}, {"frequency_cm-1": 253, "symmetry": "Ag", "relative_intensity": null, "raman_active": true, "kinetic_energy": "S 87%", "motion": "stretches In–S"}, {"frequency_cm-1": 254, "symmetry": "Bu (⊥ b)", "relative_intensity": 6, "raman_active": false, "kinetic_energy": "S 91%", "motion": "stretches In–S"}, {"frequency_cm-1": 262, "symmetry": "Bg", "relative_intensity": null, "raman_active": true, "kinetic_energy": "S 89%", "motion": "stretches In–S"}, {"frequency_cm-1": 265, "symmetry": "Au (∥ b)", "relative_intensity": 19, "raman_active": false, "kinetic_energy": "S 89%", "motion": "stretches In–S"}, {"frequency_cm-1": 273, "symmetry": "Bu (⊥ b)", "relative_intensity": 4, "raman_active": false, "kinetic_energy": "S 82%, In 18%", "motion": "stretches In–S"}, {"frequency_cm-1": 284, "symmetry": "Bu (⊥ b)", "relative_intensity": 5, "raman_active": false, "kinetic_energy": "S 84%, In 16%", "motion": "stretches In–S"}, {"frequency_cm-1": 289, "symmetry": "Ag", "relative_intensity": null, "raman_active": true, "kinetic_energy": "S 96%", "motion": "stretches In–S"}, {"frequency_cm-1": 294, "symmetry": "Bu (⊥ b)", "relative_intensity": 8, "raman_active": false, "kinetic_energy": "S 85%", "motion": "stretches In–S"}, {"frequency_cm-1": 294, "symmetry": "Ag", "relative_intensity": null, "raman_active": true, "kinetic_energy": "S 93%", "motion": "stretches In–S"}, {"frequency_cm-1": 307, "symmetry": "Ag", "relative_intensity": null, "raman_active": true, "kinetic_energy": "S 94%", "motion": "stretches In–S"}, {"frequency_cm-1": 335, "symmetry": "Bu (⊥ b)", "relative_intensity": 15, "raman_active": false, "kinetic_energy": "S 84%, In 16%", "motion": "stretches In–S"}, {"frequency_cm-1": 341, "symmetry": "Ag", "relative_intensity": null, "raman_active": true, "kinetic_energy": "S 90%", "motion": "stretches In–S"}]}, "ground_state": {"method": "r²SCAN", "program": "dft", "energy_above_hull_meV_per_atom": 1, "magnetic_order": "none"}, "notes_on_the_results": {"notes": ["The Born charges, as means over directions and each element's atoms, are 1.53 for Cs, 3.44 for In and −2.34 for S. A line's dipole needn't follow from the mean Born charges, since their principal values run from 1.17 to 1.78 for Cs, from 2.09 to 4.56 for In and from −3.34 to −1.56 for S."]}, "run_times": {"this_property": ["r²SCAN DFPT Γ-point phonons, permittivity and Born charges with their ground state (14 atoms, 60 k-points, further k-points of its own for the field's response): 1.9 min on 16 vCPUs (AMD EPYC).", "r²SCAN DFPT Γ-point phonons with their ground state (14 atoms, 192 k-points): 3.1 min on 16 vCPUs (Intel Xeon Platinum 8175M).", "Together these used 79 vCPU-minutes."]}}